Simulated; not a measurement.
{"formula": "Ba2InIrO6", "space_group": "C2/m", "property": "phonon spectrum", "method": {"name": "harmonic phonons by finite displacements in r²SCAN", "program": "Our DFT code for the forces and phonopy 4.13 for the interpolation, with our own scripts for the force constants and sums", "known_error": "In our tests of r²SCAN, 11 of 136 crystals with a measured structure had an imaginary mode, and in 7 crystals whose lowest mode was at 20i to 73i cm⁻¹, VASP's lay within 9 cm⁻¹ of it."}, "notes": ["The force constants are from frozen waves at 6 distinct wavevectors, on a superlattice that is at least 11 Å across.", "The zone's boundary is listed only where a wave doubles the cell.", "The dispersion's lines are in the reciprocal axes of the conventional cell, and run from Γ up to the wave that doubles the primitive cell. A point with * is interpolated, which is least sure for the lowest branches, and can make a real mode imaginary. Without the LO–TO splitting, its longitudinal modes may be too low at ζ = 0, and any interpolated point is less sure.", "A negative frequency is an imaginary one.", "Wavevectors q are in the reciprocal axes of the conventional cell.", "The values leave out spin–orbit coupling.", "The remaining notes are on the crystal's structure and ground state.", "A real form can lie above another if it is made at high pressure or temperature. DFT can also misrank two forms, as r²SCAN puts rutile above anatase, and hcp Co above bcc.", "With spin–orbit coupling a gap in r²SCAN is usually too narrow, so it needn't be nearer the real one than the gap without.", "The magnetic orders were compared without spin–orbit coupling, which is strong on Ir, and can change which is lowest.", "r²SCAN can choose the wrong magnetic order, or give one to a crystal that really has none."], "caution": "Some of these results are doubtful; see the notes after them.", "values": {"has_imaginary_modes": true, "most_imaginary_frequency_cm-1": -278, "most_imaginary_at": "q = (1, 0, 0)", "highest_frequency_cm-1": 769, "optical_frequencies_at_gamma_cm-1": [-89, 19, 39, 48, 50, 57, 70, 77, 77, 83, 84, 85, 86, 88, 92, 95, 106, 109, 109, 110, 111, 111, 113, 119, 120, 122, 129, 139, 143, 148, 154, 160, 167, 184, 185, 185, 188, 195, 202, 205, 212, 214, 214, 222, 227, 228, 233, 244, 269, 286, 287, 288, 293, 301, 308, 312, 320, 320, 334, 338, 339, 345, 355, 359, 361, 364, 384, 442, 458, 460, 488, 498, 508, 511, 522, 522, 570, 573, 579, 583, 585, 594, 603, 627, 691, 723, 769], "frequencies_at_zone_boundary_cm-1": {"q = (1, 0, 0)": [-278, 27, 57, 64, 66, 66, 69, 72, 76, 78, 78, 86, 86, 90, 90, 92, 93, 94, 102, 103, 107, 110, 112, 112, 117, 119, 128, 131, 142, 146, 147, 149, 162, 164, 166, 177, 179, 188, 189, 192, 195, 202, 205, 208, 210, 212, 214, 224, 248, 259, 259, 263, 266, 277, 278, 291, 297, 302, 322, 330, 330, 331, 335, 341, 366, 367, 377, 378, 388, 397, 408, 428, 444, 444, 499, 515, 521, 528, 535, 562, 573, 578, 581, 588, 595, 615, 628, 683, 686, 744], "q = (1, 0, 1/2)": [-253, 41, 58, 59, 66, 67, 71, 71, 77, 77, 77, 80, 86, 88, 93, 93, 95, 97, 101, 102, 108, 111, 111, 112, 120, 120, 123, 139, 142, 146, 148, 154, 154, 158, 163, 172, 179, 187, 187, 193, 194, 202, 202, 208, 212, 212, 218, 224, 248, 255, 258, 267, 267, 276, 278, 295, 297, 301, 324, 330, 330, 330, 335, 342, 363, 366, 375, 380, 388, 397, 408, 419, 438, 451, 502, 515, 520, 527, 537, 563, 575, 575, 579, 589, 595, 615, 629, 683, 686, 744], "q = (0, 0, 1/2)": [-90, 18, 26, 27, 28, 34, 54, 55, 58, 69, 71, 73, 73, 80, 80, 85, 89, 94, 101, 101, 105, 108, 110, 111, 112, 112, 113, 120, 124, 131, 144, 145, 146, 156, 166, 167, 183, 185, 185, 186, 195, 201, 205, 207, 209, 221, 222, 223, 224, 239, 244, 268, 286, 286, 290, 292, 300, 308, 311, 323, 325, 334, 338, 340, 342, 355, 359, 361, 364, 384, 443, 457, 461, 481, 504, 509, 511, 522, 522, 573, 576, 578, 581, 585, 595, 601, 628, 691, 723, 769], "q = (1/2, 1/2, 0)": [-63, 58, 66, 68, 71, 71, 73, 73, 77, 80, 81, 83, 84, 84, 92, 93, 93, 95, 99, 99, 106, 110, 112, 118, 121, 127, 132, 137, 144, 145, 151, 154, 161, 168, 169, 185, 188, 188, 190, 192, 198, 205, 212, 214, 218, 220, 237, 250, 254, 256, 259, 266, 272, 276, 284, 304, 311, 312, 314, 330, 334, 334, 340, 348, 356, 368, 384, 385, 387, 404, 418, 445, 467, 502, 512, 513, 521, 527, 545, 547, 574, 577, 584, 593, 595, 631, 633, 652, 685, 739], "q = (1/2, 1/2, 1/2)": [-61, 57, 65, 67, 69, 71, 72, 76, 78, 79, 79, 83, 84, 86, 92, 92, 94, 96, 97, 101, 102, 114, 117, 119, 120, 121, 131, 139, 147, 149, 153, 153, 154, 171, 177, 181, 181, 188, 190, 191, 199, 201, 212, 215, 220, 221, 241, 249, 254, 257, 259, 264, 272, 276, 284, 303, 309, 311, 315, 332, 334, 336, 337, 350, 356, 368, 384, 385, 386, 403, 422, 440, 470, 502, 510, 513, 521, 531, 543, 548, 569, 581, 588, 592, 592, 630, 634, 652, 684, 739]}, "dispersion_cm-1": {"(ζ, 0, 0)": {"ζ = 0": [-89, 0, 0, 0, 19, 39, 48, 50, 57, 70, 77, 77, 83, 84, 85, 85, 88, 92, 95, 106, 109, 109, 110, 111, 111, 113, 119, 120, 122, 129, 139, 143, 148, 154, 160, 167, 184, 185, 185, 188, 195, 201, 205, 212, 214, 214, 221, 227, 228, 233, 244, 269, 286, 287, 288, 293, 301, 308, 312, 320, 321, 334, 338, 339, 345, 355, 359, 361, 364, 384, 442, 458, 460, 488, 498, 508, 511, 522, 522, 570, 573, 579, 583, 585, 594, 603, 627, 691, 723, 769], "ζ = 1/2*": [-172, 19, 36, 46, 57, 61, 62, 67, 70, 74, 78, 83, 85, 89, 90, 91, 92, 95, 98, 100, 104, 108, 109, 111, 112, 120, 123, 125, 130, 137, 138, 151, 156, 160, 165, 173, 178, 180, 193, 199, 200, 203, 205, 208, 213, 219, 224, 226, 234, 242, 245, 264, 266, 276, 286, 293, 301, 304, 313, 320, 325, 336, 340, 341, 352, 361, 365, 367, 373, 398, 407, 452, 454, 454, 501, 510, 516, 524, 528, 571, 575, 575, 583, 591, 605, 608, 621, 684, 708, 757], "ζ = 1": [-278, 27, 57, 64, 66, 66, 69, 72, 76, 78, 78, 86, 86, 90, 90, 92, 93, 94, 102, 103, 107, 110, 112, 112, 117, 119, 128, 131, 142, 146, 147, 149, 162, 164, 166, 177, 179, 188, 189, 192, 195, 202, 205, 208, 210, 212, 214, 224, 248, 259, 259, 263, 266, 277, 278, 291, 297, 302, 322, 330, 330, 331, 335, 341, 366, 367, 377, 378, 388, 397, 408, 428, 444, 444, 499, 515, 521, 528, 535, 562, 573, 578, 581, 588, 595, 615, 628, 683, 686, 744]}, "(0, ζ, 0)": {"ζ = 0": [-89, 0, 0, 0, 19, 39, 48, 50, 57, 70, 77, 77, 83, 84, 85, 85, 88, 92, 95, 106, 109, 109, 110, 111, 111, 113, 119, 120, 122, 129, 139, 143, 148, 154, 160, 167, 184, 185, 185, 188, 195, 201, 205, 212, 214, 214, 221, 227, 228, 233, 244, 269, 286, 287, 288, 293, 301, 308, 312, 320, 321, 334, 338, 339, 345, 355, 359, 361, 364, 384, 442, 458, 460, 488, 498, 508, 511, 522, 522, 570, 573, 579, 583, 585, 594, 603, 627, 691, 723, 769], "ζ = 1/2*": [-74, 55, 62, 65, 68, 70, 72, 73, 75, 80, 85, 87, 87, 89, 89, 94, 96, 97, 101, 104, 108, 115, 116, 119, 122, 123, 132, 140, 142, 142, 144, 158, 160, 165, 170, 177, 185, 189, 190, 195, 201, 206, 213, 216, 217, 222, 241, 248, 253, 257, 259, 263, 274, 280, 287, 290, 309, 312, 320, 329, 339, 340, 340, 342, 361, 367, 384, 385, 387, 392, 422, 447, 475, 497, 505, 508, 519, 537, 540, 551, 567, 577, 591, 595, 601, 626, 635, 643, 688, 740], "ζ = 1": [-278, 27, 57, 64, 66, 66, 69, 72, 76, 78, 78, 86, 86, 90, 90, 92, 93, 94, 102, 103, 107, 110, 112, 112, 117, 119, 128, 131, 142, 146, 147, 149, 162, 164, 166, 177, 179, 188, 189, 192, 195, 202, 205, 208, 210, 212, 214, 224, 248, 259, 259, 263, 266, 277, 278, 291, 297, 302, 322, 330, 330, 331, 335, 341, 366, 367, 377, 378, 388, 397, 408, 428, 444, 444, 499, 515, 521, 528, 535, 562, 573, 578, 581, 588, 595, 615, 628, 683, 686, 744]}, "(0, 0, ζ)": {"ζ = 0": [-89, 0, 0, 0, 19, 39, 48, 50, 57, 70, 77, 77, 83, 84, 85, 85, 88, 92, 95, 106, 109, 109, 110, 111, 111, 113, 119, 120, 122, 129, 139, 143, 148, 154, 160, 167, 184, 185, 185, 188, 195, 201, 205, 212, 214, 214, 221, 227, 228, 233, 244, 269, 286, 287, 288, 293, 301, 308, 312, 320, 321, 334, 338, 339, 345, 355, 359, 361, 364, 384, 442, 458, 460, 488, 498, 508, 511, 522, 522, 570, 573, 579, 583, 585, 594, 603, 627, 691, 723, 769], "ζ = 1/4*": [-90, 10, 14, 26, 29, 36, 40, 54, 62, 71, 73, 75, 79, 82, 83, 83, 90, 91, 98, 106, 107, 109, 111, 111, 112, 112, 113, 120, 121, 130, 141, 146, 152, 155, 157, 170, 183, 184, 185, 187, 195, 203, 204, 210, 211, 218, 222, 224, 226, 236, 244, 269, 286, 287, 289, 293, 300, 308, 312, 322, 322, 334, 339, 339, 344, 355, 359, 361, 364, 384, 442, 457, 460, 484, 502, 508, 511, 522, 522, 571, 574, 579, 582, 586, 594, 602, 628, 691, 723, 769], "ζ = 1/2": [-90, 18, 26, 27, 28, 34, 54, 55, 58, 69, 71, 73, 73, 80, 80, 85, 89, 94, 101, 101, 105, 108, 110, 111, 112, 112, 113, 120, 124, 131, 144, 145, 146, 156, 166, 167, 183, 185, 185, 186, 195, 201, 205, 207, 209, 221, 222, 223, 224, 239, 244, 268, 286, 286, 290, 292, 300, 308, 311, 323, 325, 334, 338, 340, 342, 355, 359, 361, 364, 384, 443, 457, 461, 481, 504, 509, 511, 522, 522, 573, 576, 578, 581, 585, 595, 601, 628, 691, 723, 769]}}, "density_of_states": {"bin_width_cm-1": 40, "percent_of_modes": [1, 10, 16, 9, 9, 8, 6, 6, 7, 5, 2, 3, 4, 3, 6, 3, 1, 1, 1, 0], "percent_imaginary": 1.1}, "mean_frequency_cm-1": null, "zero_point_energy_meV_per_atom": null, "vibrational_entropy_J_per_K_mol_atoms": null, "isochoric_heat_capacity_J_per_K_mol_atoms": null}, "structure": {"cell": {"a": 10.168, "b": 5.855, "c": 14.577, "beta": 90.35}, "sites": [["Ba", "4i", 0.0037, 0, 0.758], ["Ba", "4i", 0.3327, 0, 0.9085], ["Ba", "4i", 0.3412, 0, 0.5999], ["In", "2a", 0, 0, 0], ["In", "4i", 0.325, 0, 0.3513], ["Ir", "2c", 0, 0, 0.5], ["Ir", "4i", 0.3354, 0, 0.1587], ["O", "4i", 0.1304, 0, 0.3994], ["O", "4i", 0.1779, 0, 0.0791], ["O", "4i", 0.4843, 0, 0.2492], ["O", "8j", 0.0796, 0.2578, 0.9131], ["O", "8j", 0.1021, 0.2384, 0.5626], ["O", "8j", 0.2435, 0.2682, 0.7597]], "relaxed_in": "r²SCAN", "starting_structure": "a measured one from the Crystallography Open Database"}, "ground_state": {"method": "r²SCAN", "program": "our DFT code", "energy_above_hull_meV_per_atom": 16, "magnetic_order": "ferromagnetic"}, "notes_on_the_results": {"notes": ["With so small a gap the electrons are smeared by 0.15 eV, as a metal's are, which can put some of them across it.", "The band gap in r²SCAN is too small for Born charges, so the LO–TO splitting is left out near Γ, and the top of each band of modes may be too low. So may the highest frequency, and any gap between the bands may be too wide or not be real.", "There are imaginary modes at 6 of the 6 wavevectors that were calculated. The lowest calculated mode is 278i cm⁻¹ at the zone-boundary point q = (1, 0, 0). It has 99% of its kinetic energy on O. O moves furthest. So the crystal, as calculated, would distort at 0 K.", "The sums over the modes don't count as values, since they need every mode to be real. With every imaginary mode, which is 1.1% of all, taken as a real one of the same size, the sums over the zone give a mean frequency of 272 cm⁻¹, a zero-point energy of 50.6 meV per atom, and at 298 K an entropy of 26.7 and a heat capacity of 20.9 J/(K·mol of atoms). The lowest gap in the spectrum runs from 636 to 643 cm⁻¹.", "The forces are those of its calculated ferromagnetic order at 0 K.", "The remaining notes are on the crystal's structure and ground state.", "The crystal's relaxation began in space group P-3m1 with 30 atoms in the primitive cell, and didn't keep that symmetry.", "The crystal lies 16 meV per atom above another structure of this formula, one from Alexandria in space group Fm-3m.", "Without a U, the gap in r²SCAN of a compound with moments on an open d shell can be several times too narrow.", "By the formula's charges, its Ir has four 5d electrons, and in an octahedron spin–orbit coupling usually leaves such an ion with no moment (J = 0). So the real crystal may well have no moments on Ir, and no order of them. In our tests K₂OsBr₆ and Ba₂YIrO₆ kept their moments even with the coupling, though both are really non-magnetic (Warzanowski et al., doi:10.1103/PhysRevB.108.125120, 2023; and Hammerath et al., arXiv:1707.06027, 2017)."]}, "run_times": {"this_property": ["Our DFT code, r²SCAN single point, 241 runs (spin-polarised): from 55 s (30 atoms, 128 k-points) to 15 min (60 atoms, 64 k-points) on 16 vCPUs, summing to 17 h.", "phonopy, phonon spectrum and thermal properties from given force constants (30 atoms): 4 s on 4 vCPUs (AMD EPYC).", "phonopy, phonon density of states from given force constants (30 atoms): 2 s on 4 vCPUs (Intel Xeon).", "phonopy, phonon dispersion from given force constants (30 atoms): 1 s on 4 vCPUs (Intel Xeon).", "Together these used 276 vCPU-hours."]}}